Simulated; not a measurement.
{"title": "A matched pair for the selective deposition of Mo: MoCl₅, with IMe as the inhibitor, on W(110) and on Si₃N₄", "precursor": "MoCl₅ [molybdenum pentachloride]", "inhibitor": "IMe [1,3-dimethylimidazol-2-ylidene]", "co-reactant": "H₂ [hydrogen]", "series": ["Selective deposition: each precursor, after IMe [1,3-dimethylimidazol-2-ylidene], on two surfaces. The first is bare W(110), and the second is amorphous Si₃N₄ with 4.3 NH₂ and 4.3 NH per nm²", "Selective deposition: MoCl₅ [molybdenum pentachloride], after each inhibitor, on two surfaces. The first is bare W(110), and the second is amorphous Si₃N₄ with 4.3 NH₂ and 4.3 NH per nm²"], "method": "Plane-wave PAW DFT, on periodic slabs. Learned potentials quenched any glass and proposed the poses and paths, and r²SCAN+rVV10 refined the lowest, so it gives the structures, bond lengths and charges. The other functionals' energies are single points on those structures, with hybrids only where the slab has a gap. A lower pose or path may exist, and only a few sorts of first reaction were searched. On a layer those were up to three sorts at what is left of the surface, and one attack on the inhibitor.", "known_errors": "Such calculations failed our test of whether they predict a measured selectivity. A kinetic rule, which we fixed beforehand, turned their energies into a call of growth on one surface, on the other, or with no selectivity. It was right for 22 of 50 published cases (44%), where always saying “no selectivity” is right for 25. Of the 25 selective cases it got 6 and had 3 backwards, and it called 9 of the other 25 selective. Where all the functionals agreed it was right for 19 of 38. On 24 further cases it got 11, as does that same guess. This tests the slabs, the energies and that rule together, and says nothing of any one energy's accuracy. The simpler comparisons of rates that are given here weren't tested themselves, and neither they nor the methods' agreement should be read as a forecast of whether or where a film grows. Each surface is one small, ideal patch, which is taken to stay as it is. A rate is that of the most reactive site that was found, however scarce, so a face with few such sites can seem as reactive as one with many. Steps, grain boundaries, dirt, later reactions, the precursor's decomposition in the gas and the growth of nuclei are left out, so a ratio of first steps' rates isn't a film's selectivity. This method's transition states missed our check against measurements: r²SCAN+rVV10 put 18 of 19, mostly of small molecules on silicon and metals, lower against the gas than experiments do, and was off by 0.38 eV on average (76% of their mean size, or 3.7 decades in a rate at 250 °C), and rev-vdW-DF2 by 0.30 eV (59%). A second check judged r²SCAN+rVV10's mean errors by pass marks that we fixed beforehand. Its measurements are mostly of small molecules, and its desorptions mostly of weakly bound ones, near 200 K. The 55 free-energy barriers to desorption from metals were 22% off, mostly too high, which passes, but is no better than guessing one value for all (rev-vdW-DF2 was 30% off, mostly too low, and misses). Without Au and Ag r²SCAN+rVV10's error is 32%, which would miss. The 31 on bare oxides and graphite were 18% off, which passes (rev-vdW-DF2 was 29% off, and misses). The 20 prefactors of desorption were 1.5 decades off, mostly too high, which only just passes, but is no better than guessing one value for all. The 16 free-energy barriers to a first reaction on metals were 26% off, mostly too low, which misses (rev-vdW-DF2 was 26% off, mostly too low, and misses). The 14 free-energy barriers to a layer's decomposition on metals were 51% off, mostly too high, which misses, and is no better than guessing one value for all (rev-vdW-DF2 was 50% off, and misses). The worst was four times too high, in a perfect layer that left its fragments no free site, and 3 more layers gave no value. The 10 chances that a precursor reacts at a collision were 4.2 decades off, too high in 8, which misses, and is no better than guessing one value for all (rev-vdW-DF2 was 4.0 decades off, too high in 8, and misses). About half of those references are our estimates from the dose that saturates a face, whereas the calculation is for its best site. The 12 chances that H₂ or CH₄ reacts at a collision with a metal were 1.6 decades off, too high in 12, which passes (rev-vdW-DF2 was 1.0 decades off, too high in 10, and passes). The 43 full layers' densities were 27% off, which misses. On metals the outcome was right for 42 of 43 molecules that react on heating, and 18 of 27 that leave whole, which misses. Another 5 of its slowest cases hadn't ended. No rate was checked for a precursor of Mo, Ru or Hf, on a native oxide, or for any precursor on a layer. The Si₃N₄ slab isn't in its lowest form. The values here count from the slab as it was prepared, unless they say otherwise.", "definitions": "Energies are electronic ones, in eV, with no zero-point term. A binding energy, a top and a reaction energy count from the surface and the molecule apart, and are negative where they lie lower. A reaction's top is its highest saddle, or what stands in for one, and its products may lie higher still. Its barrier is that top above the whole molecule's bound state, as it's given. No barrier was searched between that state and the gas or a path's start, so the desorption barrier is taken as the binding's size. A reaction's values are those of the site where its path was followed, and its product may lie lower at another. A table of the fastest reaction's rates takes each method's own fastest at each temperature. But on a layer each reaction's way in from the gas was followed too, and gives the top where it's the harder step. A layer's loss counts from the intact layer, with any co-reactant apart. It's that of one of the better-held molecules, so a weaker one may go sooner, and the last ones later. A method that has no value for it is given r²SCAN+rVV10's in the fates. Those and the uptakes are a freshly dosed layer's, before any co-reactant. A star marks what is bound to the surface, and ·H a molecule or ligand that has taken up a hydrogen.", "rates": {"about": "Rates are by transition-state theory, from each named method's energies on r²SCAN+rVV10's structures, with a value for each temperature. The spread is the range of the methods' logarithms. rev-vdW-DF2 and optB88-vdW are close kin, so their agreement shows little. Gases are ideal, with their translation, rigid rotation, symmetry number and spin. Calculated vibrations are r²SCAN+rVV10's harmonic ones, of the whole molecule and of the surface's light atoms that it engages. A small imaginary one counts as real, and any under 50 cm⁻¹ is raised to that. Vibrations from the clean face are r²SCAN+rVV10's harmonic ones for the same sort of state without the inhibitor, so they leave out any entropy that crowding takes. Estimated vibrations come from a rule of ours, which turns a gas's rigid motions into soft vibrations and is fitted to calculated ones, so their prefactors are only typical ones. On 919 calculated states, most of them outside that fit, it misses the free energy's thermal part by 12% on average (about 13-fold in a rate at 280 °C), and by far more with bulky ligands, so it's shifted to match a like calculated state where there is one. Every site is taken to cover 0.2 nm², to match the calculated one, to ignore its neighbours and to trap each molecule that strikes it while it's empty. Desorption follows from that by detailed balance. “At once” marks a constant over kT/h, about 10¹³ s⁻¹, where this theory fails and no spread is given. A reaction's rate is how fast an unreacted site is converted for good, if that were its only reaction. A product can fall back until its by-product leaves, or until a further step uses it up, which is assumed to take a second. Only the time that a site spends unreacted is counted, so a rate can exceed that step's. A layer's group that leaves as a molecule counts as lost only once it's in the gas. An H atom that splits off an arriving molecule on a metal is assumed not to return. The rate includes the wait for a molecule, so it can't exceed the collisions, and methods that all reach that limit may still differ on the barrier. Tunnelling, other conformers and a weakly bound molecule's free gliding are left out, so the spread isn't the whole error. These are single steps on an ideal face, and not rates of growth.", "celsius": [250, 400, 550], "pressures_Pa": {"inhibitor": 100, "co-reactant": 100}}, "surfaces": {"W(110)": {"is": "bare W(110)", "work_function_eV": {"r²SCAN+rVV10": 4.99}}, "Si₃N₄": {"is": "amorphous Si₃N₄ with 4.3 NH₂ and 4.3 NH per nm²", "note": "This is one patch of 1.2 nm² of one glass, whose sites differ from each other and from other patches'. Its top has tetrahedra that share an edge, which may be unusually reactive.", "slab's_band_edges_from_the_vacuum_eV": {"r²SCAN+rVV10": {"highest_filled": -4.53, "lowest_empty": -0.76}, "HSE06-D3(BJ)": {"highest_filled": -5.15, "lowest_empty": -0.75}}}}, "precursor_on_the_clean_surfaces": {"W(110)": {"cell": "1.13 nm², 64 atoms before the gas, 3×3 k-points and 510 eV", "doubts": ["Some of these results are doubtful; see the notes after them."], "whole_molecule": {"held_by": "4 bonds between its Mo and the face's W and 6 bonds between its Cl and the face's W", "shortest_distances_Å": {"its Mo to the face's W": 2.74, "its Cl to the face's W": 2.42}, "its_most_stretched_bond": "Mo–Cl, by 18%", "bader_charge_of_the_bound_molecule_e": -1.73, "binding_energy_eV": {"r²SCAN+rVV10": -6.79, "rev-vdW-DF2": -6.19, "optB88-vdW": -6.05, "spread": "0.74 eV (11%)"}, "vibrations": "calculated", "desorption": {"log10_prefactor_per_second_at_400_C": 18.0, "log10_rate_constant_per_second": {"r²SCAN+rVV10": [-46.1, -31.8, -22.7], "rev-vdW-DF2": [-40.3, -27.3, -19.1], "optB88-vdW": [-39.0, -26.3, -18.2], "spread": [7.1, 5.5, 4.5]}}}, "fastest_reaction_by_r²SCAN+rVV10_at_400_C": {"equation": "MoCl₅ → MoCl₄* + Cl*", "doubts": ["Some of these results are doubtful; see the notes after them."], "sort": "scission of its Mo–Cl bond", "lengths_at_its_top_Å": {"Mo–Cl, parting": 2.69}, "bader_charge_of_the_gas's_atoms_at_its_end_e": -1.92, "vibrations": "calculated", "log10_prefactor_per_second_at_400_C": 12.5, "notes_on_the_results": {"doubts": ["By r²SCAN+rVV10 at 400 °C its product mostly falls back, so its rate rests on the assumed further step, and would be higher if that is quicker, as when its parts move apart on the metal or one of them desorbs."]}}, "notes_on_the_results": {"doubts": ["The search for poses also met a reacted state (MoCl₅ → MoCl₃* + Cl* + Cl*) at about -7.4 eV in r²SCAN+rVV10, below the bound molecule and every product on the surface that is given. No path to it is given, so the molecule may be held more firmly than these values and rates suggest."]}}, "Si₃N₄": {"cell": "1.16 nm², 105 atoms before the gas, 1×1 k-points and 510 eV", "doubts": ["Some of these results are doubtful; see the notes after them."], "whole_molecule": {"held_by": "1 bond between its Mo and the face's N and 2 hydrogen bonds between its Cl and the face's H", "shortest_distances_Å": {"its Mo to the face's N": 1.88, "its Cl to the face's H": 2.08}, "its_most_stretched_bond": "Mo–Cl, by 10%", "bader_charge_of_the_bound_molecule_e": -0.68, "binding_energy_eV": {"r²SCAN+rVV10": -2.49, "rev-vdW-DF2": -2.27, "optB88-vdW": -2.47, "HSE06-D3(BJ)": -2.83, "spread": "0.56 eV (22%)"}, "vibrations": "calculated", "desorption": {"log10_prefactor_per_second_at_400_C": 18.3, "log10_rate_constant_per_second": {"r²SCAN+rVV10": [-4.3, 0.8, 3.9], "rev-vdW-DF2": [-2.2, 2.4, 5.2], "optB88-vdW": [-4.1, 0.9, 4.1], "HSE06-D3(BJ)": [-7.5, -1.8]}}}, "fastest_reaction_by_r²SCAN+rVV10_at_400_C": {"equation": "N–H* + MoCl₅ → N–MoCl₄* + HCl", "sort": "exchange of its Cl with the face's N–H", "lengths_at_its_top_Å": {"N–H, parting": 3.25, "Mo–Cl, parting": 3.53, "Mo–N, forming": 1.92}, "vibrations": "calculated", "log10_prefactor_per_second_at_400_C": 12.4, "notes_on_the_results": {"doubts": ["At its path's end the HCl has given its proton to another atom, so its desorption energy includes its forming again."]}}, "other_reactions": [{"equation": "MoCl₅ → MoCl₅*, with new covalent bonds", "notes_on_the_results": {"doubts": ["At 400 °C its product mostly falls back."]}}], "notes_on_the_results": {"doubts": ["One of the face's protons moved to, or well towards, another atom under the bound molecule. The binding includes that, and no barrier to it was searched for."]}}}, "inhibitor_on_the_clean_surfaces": {"W(110)": {"cell": "1.13 nm², 64 atoms before the gas, 3×3 k-points and 510 eV", "whole_molecule": {"held_by": "7 bonds between its C and the face's W and 2 bonds between its N and the face's W", "shortest_distances_Å": {"its C to the face's W": 2.11, "its N to the face's W": 2.1}, "its_most_stretched_bond": "C–C, by 8%", "bader_charge_of_the_bound_molecule_e": -1.21, "binding_energy_eV": {"r²SCAN+rVV10": -4.1, "rev-vdW-DF2": -3.63, "optB88-vdW": -3.43, "spread": "0.67 eV (16%)"}, "vibrations": "calculated", "desorption": {"log10_prefactor_per_second_at_400_C": 19.0, "log10_rate_constant_per_second": {"r²SCAN+rVV10": [-19.9, -11.2, -5.7], "rev-vdW-DF2": [-15.3, -7.6, -2.8], "optB88-vdW": [-13.4, -6.2]}}}, "fastest_reaction_by_r²SCAN+rVV10_at_400_C": {"equation": "IMe → C₅H₇N₂* + H*, by C–H scission", "doubts": ["Some of these results are doubtful; see the notes after them."], "sort": "scission of one of its C–H bonds", "lengths_at_its_top_Å": {"C–H, parting": 1.48}, "bader_charge_of_the_gas's_atoms_at_its_end_e": -2.01, "barrier_eV": {"r²SCAN+rVV10": 1.07, "rev-vdW-DF2": 1.02, "optB88-vdW": 1.1, "spread": "0.08 eV (7%)"}, "top_eV": {"r²SCAN+rVV10": -3.04, "rev-vdW-DF2": -2.61, "optB88-vdW": -2.34, "spread": "0.70 eV (23%)"}, "reaction_energy_eV": {"r²SCAN+rVV10": -4.5, "rev-vdW-DF2": -3.88, "optB88-vdW": -3.58, "spread": "0.92 eV (20%)"}, "vibrations": "calculated", "log10_prefactor_per_second_at_400_C": 12.7, "notes_on_the_results": {"doubts": ["By r²SCAN+rVV10 at 400 °C its H could return within a second, so its rate holds only if that H is carried off.", "Its reaction energy is that of a lower form of the product, to which no way was calculated."]}}, "log10_rate_of_the_fastest_reaction_per_site_per_second": {"r²SCAN+rVV10": [3.9, 5.2, 5.3], "rev-vdW-DF2": [4.3, 5.3, 5.3], "optB88-vdW": [3.6, 5.1, 5.3], "spread": [0.7, 0.2, 0.0]}}, "Si₃N₄": {"cell": "1.16 nm², 105 atoms before the gas, 1×1 k-points and 510 eV", "whole_molecule": {"held_by": "2 hydrogen bonds between its C and the face's H", "shortest_distances_Å": {"its C to the face's H": 2.24}, "bader_charge_of_the_bound_molecule_e": 0.03, "binding_energy_eV": {"r²SCAN+rVV10": -0.96, "rev-vdW-DF2": -0.89, "optB88-vdW": -1.07, "HSE06-D3(BJ)": -1.02, "ωB97M-V": -1.01, "spread": "0.18 eV (19%)"}, "vibrations": "calculated", "desorption": {"log10_prefactor_per_second_at_400_C": 16.1, "log10_rate_constant_per_second": {"r²SCAN+rVV10": [8.3, 11.1], "rev-vdW-DF2": [8.9, 10.5, 11.5], "optB88-vdW": [7.1, 9.1, 10.4], "HSE06-D3(BJ)": [7.7, 9.6, 10.7], "ωB97M-V": [7.7, 9.6, 10.8]}}}, "fastest_reaction_by_r²SCAN+rVV10_at_400_C": {"equation": "N–H* + IMe → N* and (IMe·H)*", "doubts": ["Some of these results are doubtful; see the notes after them."], "sort": "protonation of its carbene by the face's N–H", "lengths_at_its_top_Å": {"N–H, parting": 1.42}, "bader_charge_of_the_gas's_atoms_at_its_end_e": 0.49, "barrier_eV": {"r²SCAN+rVV10": 0.46, "optB88-vdW": 0.46, "HSE06-D3(BJ)": 0.48, "ωB97M-V": 0.63}, "top_eV": {"r²SCAN+rVV10": -0.5, "rev-vdW-DF2": -0.48, "optB88-vdW": -0.61, "HSE06-D3(BJ)": -0.54, "ωB97M-V": -0.38, "spread": "0.23 eV (46%)"}, "reaction_energy_eV": {"r²SCAN+rVV10": -0.59, "rev-vdW-DF2": -0.55, "optB88-vdW": -0.71, "HSE06-D3(BJ)": -0.63, "ωB97M-V": -0.56, "spread": "0.16 eV (27%)"}, "vibrations": "calculated", "log10_prefactor_per_second_at_400_C": 11.3, "notes_on_the_results": {"doubts": ["By r²SCAN+rVV10 at 400 °C its product mostly falls back, so its rate rests on the assumed further step, and would be higher if that is quicker."]}}, "log10_rate_of_the_fastest_reaction_per_site_per_second": {"r²SCAN+rVV10": [-8.0, -9.0, -9.6], "rev-vdW-DF2": [-8.3, -9.3, -9.9], "optB88-vdW": [-6.9, -8.2, -8.9], "HSE06-D3(BJ)": [-7.6, -8.7, -9.4], "ωB97M-V": [-8.3, -9.2, -9.8], "spread": [1.1, 1.0]}}}, "inhibitor_layers": {"W(110)": {"form": "a layer of C₅H₇N₂ from IMe, held by C–W bonds (IMe → C₅H₇N₂* + ½ H₂)", "molecules_in_the_cell": 5, "molecules_per_nm2": 3.4, "height_Å": 5.3, "bonds_to_the_face": {"C–W": {"for_each_molecule": 2.8, "mean_Å": 2.29}}, "share_of_the_face_hidden_from_above": 0.92, "widest_opening_with_one_missing_Å": 4.3, "energy_of_adding_the_first_eV": {"r²SCAN+rVV10": -3.41, "rev-vdW-DF2": -3.02, "optB88-vdW": -2.8, "spread": "0.61 eV (18%)"}, "loss_by_H₂": {"equation": "C₅H₇N₂* + H₂ → IMe + H*", "doubts": ["Some of these results are doubtful; see the notes after them."], "top_eV": {"r²SCAN+rVV10": 0.31, "rev-vdW-DF2": 0.36, "optB88-vdW": 0.4, "spread": "0.09 eV (29%)"}, "note": "In r²SCAN+rVV10 its top is crossed far faster than this, and the rate is set by the escape of what leaves.", "reaction_energy_with_the_by_product_adsorbed_eV": {"r²SCAN+rVV10": -0.36, "rev-vdW-DF2": -0.27, "optB88-vdW": -0.3, "spread": "0.09 eV (25%)"}, "vibrations": "calculated", "notes_on_the_results": {"doubts": ["Its saddle is very loose, or another motion's.", "The layer is crowded, in that its weakest molecule gains 1.5 eV less than a lone one in r²SCAN+rVV10. Any one molecule's loss can relieve that, so a fast loss may only thin the layer."]}}}, "Si₃N₄": {"no_layer": "No layer was built, since by r²SCAN+rVV10 the whole molecule leaves within a second even at 100 °C, and no reaction that was found would leave a lasting product within an hour at 1 kPa and up to 400 °C."}}, "precursor_on_a_full_layer": {"W(110)": {"cell": "1.48 nm², with 154 atoms in the slab and its layer, 2×2 k-points and a cutoff of 510 eV", "not_searched": ["No further reaction was searched, since in the learned potential the precursor reacts freely with the face itself."], "whole_molecule": {"held_by": "bonding of its Cl to the face's W", "shortest_distances_Å": {"its Cl to the face's W": 2.58}, "height_of_its_Mo_above_the_undisturbed_layer's_highest_heavy_atom_Å": 0.8, "bader_charge_of_the_bound_molecule_e": -1.59, "binding_energy_eV": {"r²SCAN+rVV10": -3.44, "rev-vdW-DF2": -2.54, "optB88-vdW": -2.77, "spread": "0.90 eV (26%)"}, "vibrations": "estimated", "desorption": {"log10_prefactor_per_second_at_400_C": 18.7, "log10_rate_constant_per_second": {"r²SCAN+rVV10": [-13.7, -6.5], "rev-vdW-DF2": [-5.1, 0.2, 3.6], "optB88-vdW": [-7.3, 2.2]}}}, "fastest_reaction_by_r²SCAN+rVV10_at_400_C": {"equation": "MoCl₅ → MoCl₄* + Cl*", "doubts": ["Some of these results are doubtful; see the notes after them."], "sort": "scission of its Mo–Cl bond", "lengths_at_its_top_Å": {"Mo–Cl, parting": 2.91}, "barrier_eV": {"r²SCAN+rVV10": 0.22, "rev-vdW-DF2": -0.19, "optB88-vdW": 0.09, "spread": "0.41 eV (186%)"}, "top_eV": {"r²SCAN+rVV10": -3.21, "rev-vdW-DF2": -2.74, "optB88-vdW": -2.69, "spread": "0.52 eV (16%)"}, "reaction_energy_eV": {"r²SCAN+rVV10": -3.58, "rev-vdW-DF2": -3.09, "optB88-vdW": -2.98, "spread": "0.60 eV (17%)"}, "vibrations": "from the clean face and estimated", "log10_prefactor_per_second_at_400_C": 13.2, "notes_on_the_results": {"doubts": ["By r²SCAN+rVV10 at 400 °C its product mostly falls back, so its rate rests on the assumed further step, and would be higher if that is quicker.", "Its saddle wasn't followed down to the reactants and the products.", "The search moved inhibitors by up to 3.1 Å across the face, and the energies include that. No barrier to those moves was calculated, so the layer may block more than this shows."]}}, "log10_rate_of_the_fastest_reaction_per_site_per_second": {"r²SCAN+rVV10": [1.8], "rev-vdW-DF2": [4.1, 4.0, 3.6], "optB88-vdW": [2.4, 2.1]}}}, "precursor_on_a_layer_with_one_molecule_missing": {"W(110)": {"cell": "1.48 nm², with 140 atoms in the slab and its layer, 2×2 k-points and a cutoff of 510 eV", "not_searched": ["No further reaction was searched, since in the learned potential the precursor reacts freely with the face itself."], "whole_molecule": {"held_by": "bonding of its Cl to the face's W", "shortest_distances_Å": {"its Cl to the face's W": 2.51}, "height_of_its_Mo_above_the_undisturbed_layer's_highest_heavy_atom_Å": -0.3, "bader_charge_of_the_bound_molecule_e": -1.62, "binding_energy_eV": {"r²SCAN+rVV10": -4.65, "rev-vdW-DF2": -3.75, "optB88-vdW": -3.99, "spread": "0.90 eV (19%)"}, "vibrations": "estimated", "desorption": {"log10_prefactor_per_second_at_400_C": 18.7, "log10_rate_constant_per_second": {"r²SCAN+rVV10": [-25.4, -15.5, -9.3], "rev-vdW-DF2": [-16.7, -8.8, -3.8], "optB88-vdW": [-19.0, -10.6, -5.2], "spread": [8.7, 6.7, 5.5]}}}, "fastest_reaction_by_r²SCAN+rVV10_at_400_C": {"equation": "MoCl₅ → MoCl₄* + Cl*", "doubts": ["Some of these results are doubtful; see the notes after them."], "sort": "scission of its Mo–Cl bond", "lengths_at_its_top_Å": {"Mo–Cl, parting": 2.89}, "barrier_eV": "Its top lies below the bound state that is given.", "top_eV": {"r²SCAN+rVV10": -5.42, "rev-vdW-DF2": -4.95, "optB88-vdW": -4.96, "spread": "0.47 eV (9%)"}, "reaction_energy_eV": {"r²SCAN+rVV10": -5.53, "rev-vdW-DF2": -5.07, "optB88-vdW": -5.07, "spread": "0.46 eV (8%)"}, "vibrations": "from the clean face and estimated", "notes_on_the_results": {"doubts": ["Its saddle wasn't followed down to the reactants and the products."]}}, "log10_rate_of_the_fastest_reaction_per_site_per_second": {"r²SCAN+rVV10": [4.1, 4.1, 4.0], "rev-vdW-DF2": [4.1, 4.1, 4.0], "optB88-vdW": [4.1, 4.1, 4.0], "spread": [0.0, 0.0, 0.0]}}}, "comparison": {"about": "These are calculated steps on ideal slabs, and no forecast of whether or where a film grows, even where the methods agree. A rule that we built on such steps called 22 of 50 published cases of selective deposition rightly (44%), where always saying “no selectivity” gets 25. What follows comes from the same states as the rates above. The precursor's uptake is how often an empty site gains it for at least a second. Where the bound molecule stays that long, every collision is assumed to count, less any that a calculated saddle before that state turns back. Otherwise it's the collisions times the chance of its likeliest reaction that leaves its central atom there. It has a range where a product can fall back or carry that atom off, or where the whole molecule, if it ignored its neighbours, would fill most sites but leaves within a second, as the further step that uses that state up takes a second or no time. Where r²SCAN+rVV10 has a by-product leave within that second, its calculated exit is the further step, and gives no range. By our own criterion the inhibitor stays where a lone molecule takes the layer's form within 100 s at 100 Pa, and then can't return to the gas within a second. A form that loses an H to a metal, or an acidic one to a bare metallic nitride's N or a metal's adsorbed O (whose hop to the metal is assumed), stays instead unless it's over 0.2 eV uphill in free energy, with that H adsorbed or gone as H₂ at 0.1 Pa, and always where we lack the H's energy. The layer is then taken to be complete, unless heat removes one of its molecules, or takes one over the top of a scission on a metal (other than a β hydrogen's), within a second, which may only thin it, and the precursor then has no rate. Nor has it where a form that wouldn't last crosses such a top, or loses one of two fragments other than H, sooner than it returns to the gas. Otherwise, where no form stays the surface is taken to be clean, though a few molecules may still break there, and where only another form does, whose layer wasn't calculated, the precursor has no rate. A layer is full by our own cut-off on what a further molecule gains, and a missing molecule's site is as it was before the inhibitor came. Further bonds, cross-links and reactions of a molecule's leftover ligands are left out, and only a few sorts of loss were searched. A form that has given off a by-product is assumed not to return, though on a hydroxylated oxide it might, by taking a neighbouring OH's proton.", "the_inhibitor's_fate": {"W(110)": {"note": "These leave out its decomposition, which has no calculated rate.", "r²SCAN+rVV10": ["stays unless it decomposes", "stays unless it decomposes", "stays unless it decomposes"], "rev-vdW-DF2": ["stays unless it decomposes", "stays unless it decomposes", "stays unless it decomposes"], "optB88-vdW": ["stays unless it decomposes", "stays unless it decomposes", "stays unless it decomposes"]}, "Si₃N₄": {"r²SCAN+rVV10": ["doesn't stay", "doesn't stay", "doesn't stay"], "rev-vdW-DF2": ["doesn't stay", "doesn't stay", "doesn't stay"], "optB88-vdW": ["doesn't stay", "doesn't stay", "doesn't stay"], "HSE06-D3(BJ)": ["doesn't stay", "doesn't stay", "doesn't stay"], "ωB97M-V": ["doesn't stay", "doesn't stay", "doesn't stay"]}}, "log10_of_the_precursor's_uptake_on_W(110)_over_that_on_Si₃N₄": {"without the inhibitor": {"r²SCAN+rVV10": [0.0, 0.1, 0.5], "rev-vdW-DF2": [0.0, 0.5, "0.4 to 1.4"], "optB88-vdW": [0.0, 0.0]}}, "at_400_C": {"without the inhibitor": "By r²SCAN+rVV10, on W(110) the precursor binds by 6.8 eV and stays, and is assumed to be taken up at every collision, which is an upper limit, as any barrier on its way in is left out. On Si₃N₄ the precursor is taken up by reacting (N–H* + MoCl₅ → N–MoCl₄* + HCl), at about 10^4 s⁻¹. On Si₃N₄ that uptake is an empty site's, but most sites hold the whole molecule, and so react at about 10^2 s⁻¹. Its calculated uptake is within tenfold on the two by all 3 methods. It's over 1 s⁻¹ on both by all 3 methods."}}, "run_times": {"about": "Measured hours of all the calculations that this pair draws on, most of which other records share. A card is a GPU.", "programs": ["dft", "dft", "PET-MAD-S 1.6.0", "simple-dftd3 1.7"], "r²SCAN+rVV10": {"core_hours": 1179.36}, "rev-vdW-DF2": {"core_hours": 126.01}, "optB88-vdW": {"core_hours": 142.52}, "HSE06-D3(BJ)": {"core_hours": 0.14, "card_hours": 0.08}, "ωB97M-V": {"core_hours": 0.25, "card_hours": 0.04}, "searches, and other runs": {"core_hours": 296.07, "card_hours": 0.15}}}